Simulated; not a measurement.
{"series": "Hf through openings in monolayer 1H-MoS₂", "what_changes": "the opening", "about": "These values are gathered from the members' own records, and the series may have further members that aren't given here. A pair of members is compared in the methods that have both. The methods disagree on it if two put it in opposite orders, each by more than any stated margin, and it's otherwise too close to tell if one is within that margin. Signs are counted likewise. A percentage is null where the mean size is within the margin. Agreement between methods doesn't show that they're right.", "quantities": [{"quantity": "the barrier for one neutral atom to pass through, from where it lands on the upper face (0 where it falls into the opening; a low one can hide a deep trap, as it leaves out the energy to get away), in eV", "methods_and_checks": ["Plane-wave PAW DFT in our DFT code, on a neutral, free-standing sheet. r²SCAN+rVV10 (in TaS₂ and NbS₂, rev-vdW-DF2) relaxed the minima and paths, which the learned potential PET-MAD-S 1.6 proposed, and the other functionals are single points at its structures. The barriers are unchecked, as we found no measured one for a metal's passage through a known opening. Against related measurements, mostly on supported sheets or bulk crystals, r²SCAN+rVV10 missed two of our marks. Taking a top under the free atom's energy plus 0.3 eV as passable, it gave 4 of 5 reported outcomes (3 of them inferred with DFT's help), but not the only one that was blocked, Au at bilayer silica. For K on graphene it gave a binding 46% (0.46 eV) stronger, and a height just over 7% lower, than those on graphite, against marks of 25% and 7%. It met our marks on 6 bond lengths in graphene's holes (1.2% off on average; 4 are EXAFS fits of N-doped carbon powders) and on adatoms' sites and magnetism (5 of 6 right, but not Co's site). The search can miss a lower path or minimum. A second one, with other random starts and twice the effort, moved 5 of 58 random cases' barriers by over 0.1 eV: one down by 0.4 eV (53%), and four up by 8 to 14%. Another learned potential led DFT to a barrier over 0.1 eV lower in 2 of 27 (by 4 to 5%), and to such a deeper minimum in 1 of 28 (by 7% of its binding). Cells about twice as large moved 10 barriers by 0.05 eV on average (1.5% of their mean, but 45% of the smallest), and their binding energies by up to 7%, though the cases that depend most on the k-mesh weren't among them. In 4 cases VASP, on the same structures, differed by up to 0.02 eV in the barrier (at most 8%) and up to 0.13 eV in the binding energy (29% of that one)."], "members": [{"member": "Nb in place of one Mo", "note": "A trap lies on the path, out of which the atom has to climb about 3.6 eV in r²SCAN+rVV10, more than the barrier from above. In r²SCAN+rVV10 the cell's moment is 3 μB at the upper landing and 1 at the top, so the barrier assumes that the spin changes freely on the way.", "r²SCAN+rVV10": 2.79, "HSE06+rVV10": 2.21, "rev-vdW-DF2": 2.84, "RPBE": 3.19}, {"member": "O in place of both S atoms of one column", "note": "At the landing from above the guest has pulled one of the sheet's atoms from its place, so the opening has changed.", "r²SCAN+rVV10": 3.11, "HSE06+rVV10": 2.58, "rev-vdW-DF2": 3.31, "RPBE": 3.63}, {"member": "O in place of one S of the upper face", "note": "On the way from below the atom meets a trap, out of which it has to climb about 2.9 eV in r²SCAN+rVV10, more than the barrier from that side. In r²SCAN+rVV10 the cell's moment is 2 μB at the upper landing and 0 at the top, so the barrier assumes that the spin changes freely on the way.", "r²SCAN+rVV10": 2.77, "HSE06+rVV10": 2.19, "rev-vdW-DF2": 2.91, "RPBE": 3.1}, {"member": "Re in place of one Mo", "r²SCAN+rVV10": 1.59, "HSE06+rVV10": 1.15, "rev-vdW-DF2": 1.73, "RPBE": 1.91}, {"member": "a 21.8° tilt boundary of pentagons and heptagons, with Mo–Mo bonds", "note": "In r²SCAN+rVV10 the opening holds the atom 4.2 eV more tightly than the perfect sheet does, so getting away costs more than passing.", "r²SCAN+rVV10": 1.56, "HSE06+rVV10": 1.34, "rev-vdW-DF2": 1.67, "RPBE": 1.74}, {"member": "a 21.8° tilt boundary of pentagons and heptagons, with S–S bonds", "note": "From above the atom relaxes as far as it does from below, so no barrier was found on the way in. What holds it back is the depth of its minimum. Another drop stopped further out, at a height of 2.9 Å and 4.3 eV higher in r²SCAN+rVV10, and the hop in from there wasn't climbed. In r²SCAN+rVV10 the opening holds the atom 5.7 eV more tightly than the perfect sheet does, so getting away costs more than passing.", "r²SCAN+rVV10": 0.0}, {"member": "no defect", "note": "A trap lies on the path, out of which the atom has to climb about 4.3 eV in r²SCAN+rVV10, more than the barrier from above. In r²SCAN+rVV10 the cell's moment is 4 μB at the upper landing and 0 at the top, so the barrier assumes that the spin changes freely on the way.", "r²SCAN+rVV10": 2.48, "HSE06+rVV10": 1.99, "rev-vdW-DF2": 2.41, "RPBE": 2.75}, {"member": "one Mo vacancy", "note": "From above the atom relaxes as far as it does from below, so no barrier was found on the way in. What holds it back is the depth of its minimum. In r²SCAN+rVV10 the opening holds the atom 11.8 eV more tightly than the perfect sheet does, so getting away costs more than passing.", "r²SCAN+rVV10": 0.0}, {"member": "one S vacancy in the upper face", "note": "On the way from below the atom meets a trap, out of which it has to climb about 2.0 eV in r²SCAN+rVV10, more than the barrier from that side.", "r²SCAN+rVV10": 5.08, "HSE06+rVV10": 5.31, "rev-vdW-DF2": 4.99, "RPBE": 4.78}, {"member": "two S vacancies, one in each face and as close as they can be", "r²SCAN+rVV10": 3.93, "HSE06+rVV10": 3.58, "rev-vdW-DF2": 3.93, "RPBE": 4.17}, {"member": "two neighbouring S vacancies in the upper face", "note": "On the way from below the atom meets a trap, out of which it has to climb about 2.8 eV in r²SCAN+rVV10, more than the barrier from that side. In r²SCAN+rVV10 the opening holds the atom 4.3 eV more tightly than the perfect sheet does, so getting away costs more than passing.", "r²SCAN+rVV10": 3.95, "HSE06+rVV10": 3.9, "rev-vdW-DF2": 3.87, "RPBE": 4.1}, {"member": "a vacancy of one Mo and three of its S neighbours (cut from the upper face)", "note": "From above the atom relaxes as far as it does from below, so no barrier was found on the way in. What holds it back is the depth of its minimum. From below, another drop stopped further out, at a height of -2.5 Å and 3.4 eV higher in r²SCAN+rVV10, and the hop in from there wasn't climbed. In r²SCAN+rVV10 the opening holds the atom 6.0 eV more tightly than the perfect sheet does, so getting away costs more than passing.", "r²SCAN+rVV10": 0.0}, {"member": "two neighbouring empty S columns", "note": "A trap lies on the path, out of which the atom has to climb about 2.7 eV in r²SCAN+rVV10, more than the barrier from above. In r²SCAN+rVV10 the opening holds the atom 4.2 eV more tightly than the perfect sheet does, so getting away costs more than passing.", "r²SCAN+rVV10": 2.24, "HSE06+rVV10": 2.08, "rev-vdW-DF2": 2.43, "RPBE": 2.54}, {"member": "three empty S columns about one ring", "note": "In r²SCAN+rVV10 the cell's moment is 0 μB at the upper landing and 2 at the top, so the barrier assumes that the spin changes freely on the way. In r²SCAN+rVV10 the opening holds the atom 4.9 eV more tightly than the perfect sheet does, so getting away costs more than passing.", "r²SCAN+rVV10": 2.62, "HSE06+rVV10": 2.43, "rev-vdW-DF2": 2.62, "RPBE": 2.95}, {"member": "a vacancy of one Mo and all its six S neighbours", "note": "A negative barrier means that those single points put the top's structure under the landing's, so that they show no barrier at that structure. In r²SCAN+rVV10 the opening holds the atom 6.3 eV more tightly than the perfect sheet does, so getting away costs more than passing. The finer k-mesh moved r²SCAN+rVV10's barrier from 0.55 to 0.43 eV, so it probably depends on the cell's size too. ", "r²SCAN+rVV10": 0.43, "HSE06+rVV10": -0.17, "rev-vdW-DF2": 0.26, "RPBE": 0.56}], "agreement": {"margin": 0.1, "all methods": {"on_each_member's_sign": {"agree": 11, "disagree": 1}, "on_each_pair's_order": {"agree": 60, "disagree": 3, "too_close_to_tell": 3}}, "HSE06+rVV10 against r²SCAN+rVV10": {"on_each_member's_sign": {"agree": 11, "disagree": 1}, "on_each_pair's_order": {"agree": 60, "disagree": 2, "too_close_to_tell": 4}, "mean_difference": -0.33, "mean_absolute_difference_as_percent_of_the_mean_size": 13.6, "mean_absolute_difference_in_changes_between_members_as_percent_of_their_mean_size": 20.6}, "rev-vdW-DF2 against r²SCAN+rVV10": {"on_each_member's_sign": {"agree": 12, "disagree": 0}, "on_each_pair's_order": {"agree": 62, "disagree": 0, "too_close_to_tell": 4}, "mean_difference": 0.035, "mean_absolute_difference_as_percent_of_the_mean_size": 3.8, "mean_absolute_difference_in_changes_between_members_as_percent_of_their_mean_size": 10.1}, "RPBE against r²SCAN+rVV10": {"on_each_member's_sign": {"agree": 12, "disagree": 0}, "on_each_pair's_order": {"agree": 63, "disagree": 0, "too_close_to_tell": 3}, "mean_difference": 0.239, "mean_absolute_difference_as_percent_of_the_mean_size": 10.7, "mean_absolute_difference_in_changes_between_members_as_percent_of_their_mean_size": 14.5}}}, {"quantity": "the atom's binding energy in the deepest minimum that was found at the opening with the sheet's atoms in their places, from the free atom (positive where it binds), in eV", "methods_and_checks": ["Plane-wave PAW DFT in our DFT code, on a neutral, free-standing sheet. r²SCAN+rVV10 (in TaS₂ and NbS₂, rev-vdW-DF2) relaxed the minima and paths, which the learned potential PET-MAD-S 1.6 proposed, and the other functionals are single points at its structures. The barriers are unchecked, as we found no measured one for a metal's passage through a known opening. Against related measurements, mostly on supported sheets or bulk crystals, r²SCAN+rVV10 missed two of our marks. Taking a top under the free atom's energy plus 0.3 eV as passable, it gave 4 of 5 reported outcomes (3 of them inferred with DFT's help), but not the only one that was blocked, Au at bilayer silica. For K on graphene it gave a binding 46% (0.46 eV) stronger, and a height just over 7% lower, than those on graphite, against marks of 25% and 7%. It met our marks on 6 bond lengths in graphene's holes (1.2% off on average; 4 are EXAFS fits of N-doped carbon powders) and on adatoms' sites and magnetism (5 of 6 right, but not Co's site). The search can miss a lower path or minimum. A second one, with other random starts and twice the effort, moved 5 of 58 random cases' barriers by over 0.1 eV: one down by 0.4 eV (53%), and four up by 8 to 14%. Another learned potential led DFT to a barrier over 0.1 eV lower in 2 of 27 (by 4 to 5%), and to such a deeper minimum in 1 of 28 (by 7% of its binding). Cells about twice as large moved 10 barriers by 0.05 eV on average (1.5% of their mean, but 45% of the smallest), and their binding energies by up to 7%, though the cases that depend most on the k-mesh weren't among them. In 4 cases VASP, on the same structures, differed by up to 0.02 eV in the barrier (at most 8%) and up to 0.13 eV in the binding energy (29% of that one)."], "members": [{"member": "Nb in place of one Mo", "note": "In r²SCAN+rVV10 a minimum with an atom of the sheet out of its place lies 1.0 eV deeper.", "r²SCAN+rVV10": 4.47, "HSE06+rVV10": 4.47, "rev-vdW-DF2": 4.23, "RPBE": 3.58}, {"member": "O in place of both S atoms of one column", "note": "At the landing from above the guest has pulled one of the sheet's atoms from its place, so the opening has changed.", "r²SCAN+rVV10": 5.25, "HSE06+rVV10": 5.46, "rev-vdW-DF2": 5.11, "RPBE": 4.38}, {"member": "O in place of one S of the upper face", "note": "In r²SCAN+rVV10 a minimum with an atom of the sheet out of its place lies 1.04 eV deeper.", "r²SCAN+rVV10": 4.49, "HSE06+rVV10": 4.64, "rev-vdW-DF2": 4.3, "RPBE": 3.39}, {"member": "Re in place of one Mo", "note": "In r²SCAN+rVV10 a minimum with an atom of the sheet out of its place lies 1.25 eV deeper.", "r²SCAN+rVV10": 4.61, "HSE06+rVV10": 4.68, "rev-vdW-DF2": 4.33, "RPBE": 3.59}, {"member": "a 21.8° tilt boundary of pentagons and heptagons, with Mo–Mo bonds", "r²SCAN+rVV10": 6.99, "HSE06+rVV10": 7.43, "rev-vdW-DF2": 6.62, "RPBE": 5.74}, {"member": "a 21.8° tilt boundary of pentagons and heptagons, with S–S bonds", "r²SCAN+rVV10": 8.54, "HSE06+rVV10": 9.0, "rev-vdW-DF2": 8.22, "RPBE": 7.09}, {"member": "no defect", "note": "In r²SCAN+rVV10 a minimum with an atom of the sheet out of its place lies 1.72 eV deeper.", "r²SCAN+rVV10": 2.94, "HSE06+rVV10": 2.93, "rev-vdW-DF2": 2.79, "RPBE": 2.04}, {"member": "one Mo vacancy", "r²SCAN+rVV10": 14.61, "HSE06+rVV10": 15.41, "rev-vdW-DF2": 13.78, "RPBE": 12.81}, {"member": "one S vacancy in the upper face", "r²SCAN+rVV10": 6.86, "HSE06+rVV10": 7.15, "rev-vdW-DF2": 6.61, "RPBE": 5.73}, {"member": "two S vacancies, one in each face and as close as they can be", "r²SCAN+rVV10": 6.41, "HSE06+rVV10": 6.78, "rev-vdW-DF2": 6.17, "RPBE": 5.28}, {"member": "two neighbouring S vacancies in the upper face", "r²SCAN+rVV10": 7.1, "HSE06+rVV10": 7.38, "rev-vdW-DF2": 6.64, "RPBE": 5.92}, {"member": "a vacancy of one Mo and three of its S neighbours (cut from the upper face)", "r²SCAN+rVV10": 8.77, "HSE06+rVV10": 8.93, "rev-vdW-DF2": 8.42, "RPBE": 7.7}, {"member": "two neighbouring empty S columns", "note": "In r²SCAN+rVV10 a minimum with an atom of the sheet out of its place lies 0.51 eV deeper.", "r²SCAN+rVV10": 7.02, "HSE06+rVV10": 7.42, "rev-vdW-DF2": 6.76, "RPBE": 5.88}, {"member": "three empty S columns about one ring", "r²SCAN+rVV10": 7.72, "HSE06+rVV10": 7.79, "rev-vdW-DF2": 7.66, "RPBE": 6.75}, {"member": "a vacancy of one Mo and all its six S neighbours", "note": "The finer k-mesh moved r²SCAN+rVV10's barrier from 0.55 to 0.43 eV, so it probably depends on the cell's size too. ", "r²SCAN+rVV10": 9.1, "HSE06+rVV10": 8.74, "rev-vdW-DF2": 8.88, "RPBE": 8.36}], "agreement": {"margin": 0.1, "all methods": {"on_each_member's_sign": {"agree": 15, "disagree": 0}, "on_each_pair's_order": {"agree": 94, "disagree": 3, "too_close_to_tell": 8}}, "HSE06+rVV10 against r²SCAN+rVV10": {"on_each_member's_sign": {"agree": 15, "disagree": 0}, "on_each_pair's_order": {"agree": 97, "disagree": 2, "too_close_to_tell": 6}, "mean_difference": 0.222, "mean_absolute_difference_as_percent_of_the_mean_size": 3.9, "mean_absolute_difference_in_changes_between_members_as_percent_of_their_mean_size": 10.1}, "rev-vdW-DF2 against r²SCAN+rVV10": {"on_each_member's_sign": {"agree": 15, "disagree": 0}, "on_each_pair's_order": {"agree": 97, "disagree": 0, "too_close_to_tell": 8}, "mean_difference": -0.291, "mean_absolute_difference_as_percent_of_the_mean_size": 4.2, "mean_absolute_difference_in_changes_between_members_as_percent_of_their_mean_size": 6.1}, "RPBE against r²SCAN+rVV10": {"on_each_member's_sign": {"agree": 15, "disagree": 0}, "on_each_pair's_order": {"agree": 100, "disagree": 0, "too_close_to_tell": 5}, "mean_difference": -1.11, "mean_absolute_difference_as_percent_of_the_mean_size": 15.9, "mean_absolute_difference_in_changes_between_members_as_percent_of_their_mean_size": 9.4}}}]}